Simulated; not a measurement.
{"formula": "Zr2NH2", "space_group": "P-3m1", "property": "relaxed structure and formation energy", "method": {"name": "r²SCAN", "program": "dft", "known_error": "On compounds other than oxides and halides in our tests, it missed measured formation enthalpies by 0.06 eV per atom and volumes by 1.6% on average. Its competing phases and elements may have used any of our builds. Put on one zero, their energies agreed within 0.13 meV per atom in nine of ten, but about one magnetic run in fifty ended in another state."}, "notes": ["A learned potential took the relaxation's first steps, and DFT finished it. No distortion of lower symmetry was looked for, except any that an order of spins or orbitals brings, so the crystal may be unstable against one.", "The hull is built from a list of measured and predicted phases of these elements, in the same method. Most of those were relaxed by a learned potential and then loosely by DFT, which in a few left the potential's cell as it was.", "In our tests the cohesive energies of 22 transition metals missed by 0.4 eV per atom on average, and a compound carries its elements' errors in proportion.", "The states at the Fermi level are averaged over about 0.1 eV.", "The formation energy leaves out zero-point energy, which matters with so much hydrogen.", "The formation energy is relative to ω-Zr (lower in r²SCAN than its usual form), N₂ molecules and H₂ molecules.", "Our list of phases has no other structure of this formula, so none was compared."], "structure": {"cell": {"a": 3.284, "c": 5.483}, "sites": [["Zr", "2d", "1/3", "2/3", 0.2335], ["N", "1a", 0, 0, 0], ["H", "2d", "1/3", "2/3", 0.6138]], "relaxed_in": "r²SCAN", "before_relaxation": {"source": "a calculated one, made by putting other elements into a structure from the Materials Project or the Crystallography Open Database and relaxing it with the learned potential PET-OMat", "space_group": "P-3m1", "cell": {"a": 3.316, "c": 5.417}, "sites": [["Zr", "2d", "1/3", "2/3", 0.2319], ["N", "1a", 0, 0, 0], ["H", "2d", "1/3", "2/3", 0.6129]]}}, "values": {"formation_energy_eV_per_atom": -1.161, "energy_above_hull_meV_per_atom": 0, "cohesive_energy_eV_per_atom": 5.33, "band_gap_eV": 0.0, "states_at_fermi_level_per_eV_per_atom": 0.33, "unenhanced_sommerfeld_coefficient_mJ_per_K2_per_mol_of_atoms": 0.78, "density_g_per_cm3": 6.43, "volume_Å3_per_atom": 10.24, "magnetic_order": "none", "dimensions_of_bonding": 3, "is_polar": false, "nearest_neighbours_Å": {"Zr–H": 2.07, "Zr–N": 2.29}, "neighbours": {"Zr": "4 H (3 at 2.07 and 1 at 2.09 Å), 3 N at 2.29 Å and 12 Zr (3 at 3.19, 6 at 3.28 and 3 at 3.48 Å)", "N": "6 Zr at 2.29 Å", "H": "4 Zr (3 at 2.07 and 1 at 2.09 Å)"}, "lowest_mixture_of_other_formulas": [{"formula": "ZrH2", "space_group": "I4/mmm", "share_of_atoms": 0.6, "formation_energy_eV_per_atom": -0.633, "structure_is_from": "the Materials Project"}, {"formula": "ZrN", "space_group": "P6_3/mmc", "share_of_atoms": 0.4, "formation_energy_eV_per_atom": -1.953, "structure_is_from": "our own calculations"}], "energy_above_that_mixture_meV_per_atom": 0}, "notes_on_the_results": {"notes": ["Through its 3 N and 4 H, Zr shares edges with 12 Zr, and corners with 3 Zr.", "The ZrN in the mixture lies 16 meV per atom below a measured form, which is in space group Fm-3m (COD 1538058).", "The relaxed crystal is itself among the listed phases, one from our own calculations.", "No lower state came from starting with parallel spins."]}, "run_times": {"relaxation_and_ground_state": ["The learned potential PET-MAD, first guess at the structure, which DFT may not use (5 atoms): 10 s on 4 vCPUs (AMD EPYC).", "r²SCAN single point, 5 runs (5 atoms): from 2 s (756 k-points, light settings) to 6 s (756 k-points, spin-polarised, light settings) on 4 vCPUs, summing to 23 s.", "r²SCAN relaxation (5 atoms, 847 k-points, 7 steps): 5 s on 4 vCPUs (AMD EPYC).", "r²SCAN single point with band energies (5 atoms, 1,029 k-points, bands at 429 k-points): 7 s on 4 vCPUs (Intel Xeon).", "Together these used 3.0 vCPU-minutes."]}}